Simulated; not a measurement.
{"series": "Cl on P's site in InP, at each charge, as a scatterer of heat", "what_changes": "the charge", "about": "These values are gathered from the members' own records, and the series may have further members that aren't given here. A pair of members is compared in the methods that have both. The methods disagree on it if two put it in opposite orders, each by more than any stated margin, and it's otherwise too close to tell if one is within that margin. Signs are counted likewise. A percentage is null where the mean size is within the margin. Agreement between methods doesn't show that they're right.", "quantities": [{"quantity": "the thermal resistivity that 1e20 defects per cm³ add at 300 K, in m K/kW", "methods_and_checks": ["Each value is from VASP's force constants in that method, our T-matrix for one defect, and phono3py's Boltzmann equation, with our own sum over the three lowest branches. HSE06 and PBEsol take part of their force constants from r²SCAN, so the three aren't independent. Scattering by free carriers is left out, and for dopants that give them the measured added resistivity is typically four times r²SCAN's. For other impurities r²SCAN's is typically off by a factor of 1.6, either way. Both missed our pass mark of 1.5. Defects nearly always lower the conductivity, so the tally of signs says little here."], "members": [{"member": "a charge of +2", "r²SCAN": 32.5, "HSE06": 34.1, "PBEsol": 32.2}, {"member": "a charge of 0", "note": "It's rough in every method, for a reason that its own record gives. In r²SCAN the guest has moved 1.1 Å off the site of the P that it replaces, so it isn't a plain substitution, and is more like an interstitial beside a vacancy.", "r²SCAN": 58.7, "HSE06": 59.7, "PBEsol": 62.9}], "agreement": {"all methods": {"on_each_member's_sign": {"agree": 2, "disagree": 0}, "on_each_pair's_order": {"agree": 1, "disagree": 0}}, "HSE06 against r²SCAN": {"on_each_member's_sign": {"agree": 2, "disagree": 0}, "on_each_pair's_order": {"agree": 1, "disagree": 0}, "mean_difference": 1.3, "mean_absolute_difference_as_percent_of_the_mean_size": 2.9, "mean_absolute_difference_in_changes_between_members_as_percent_of_their_mean_size": 2.3}, "PBEsol against r²SCAN": {"on_each_member's_sign": {"agree": 2, "disagree": 0}, "on_each_pair's_order": {"agree": 1, "disagree": 0}, "mean_difference": 1.95, "mean_absolute_difference_as_percent_of_the_mean_size": 4.9, "mean_absolute_difference_in_changes_between_members_as_percent_of_their_mean_size": 17.2}}}, {"quantity": "the fall in the conductivity, as a mean over directions, at 300 K with 1e20 defects per cm³, in per cent", "methods_and_checks": ["Each value is from VASP's force constants in that method, our T-matrix for one defect, and phono3py's Boltzmann equation, with our own sum over the three lowest branches. HSE06 and PBEsol take part of their force constants from r²SCAN, so the three aren't independent. Scattering by free carriers is left out, and for dopants that give them the measured added resistivity is typically four times r²SCAN's. For other impurities r²SCAN's is typically off by a factor of 1.6, either way. Both missed our pass mark of 1.5. Defects nearly always lower the conductivity, so the tally of signs says little here."], "members": [{"member": "a charge of +2", "r²SCAN": 67.3, "HSE06": 70.5, "PBEsol": 62.8}, {"member": "a charge of 0", "note": "It's rough in every method, for a reason that its own record gives. In r²SCAN the guest has moved 1.1 Å off the site of the P that it replaces, so it isn't a plain substitution, and is more like an interstitial beside a vacancy.", "r²SCAN": 78.8, "HSE06": 80.7, "PBEsol": 76.7}], "agreement": {"margin": 1.0, "all methods": {"on_each_member's_sign": {"agree": 2, "disagree": 0}, "on_each_pair's_order": {"agree": 1, "disagree": 0}}, "HSE06 against r²SCAN": {"on_each_member's_sign": {"agree": 2, "disagree": 0}, "on_each_pair's_order": {"agree": 1, "disagree": 0}, "mean_difference": 2.55, "mean_absolute_difference_as_percent_of_the_mean_size": 3.5, "mean_absolute_difference_in_changes_between_members_as_percent_of_their_mean_size": 11.3}, "PBEsol against r²SCAN": {"on_each_member's_sign": {"agree": 2, "disagree": 0}, "on_each_pair's_order": {"agree": 1, "disagree": 0}, "mean_difference": -3.3, "mean_absolute_difference_as_percent_of_the_mean_size": 4.5, "mean_absolute_difference_in_changes_between_members_as_percent_of_their_mean_size": 20.9}}}, {"quantity": "the guest's mean stiffness against being moved alone, as a change in per cent from that of the atom that it replaces", "methods_and_checks": ["Each value is from VASP's force constants in that method, our T-matrix for one defect, and phono3py's Boltzmann equation, with our own sum over the three lowest branches. HSE06 and PBEsol take part of their force constants from r²SCAN, so the three aren't independent. Scattering by free carriers is left out, and for dopants that give them the measured added resistivity is typically four times r²SCAN's. For other impurities r²SCAN's is typically off by a factor of 1.6, either way. Both missed our pass mark of 1.5."], "members": [{"member": "a charge of +2", "r²SCAN": -82.0, "HSE06": -83.0, "PBEsol": -82.0}, {"member": "a charge of 0", "note": "It's rough in every method, for a reason that its own record gives. In r²SCAN the guest has moved 1.1 Å off the site of the P that it replaces, so it isn't a plain substitution, and is more like an interstitial beside a vacancy.", "r²SCAN": -67.0, "HSE06": -68.0, "PBEsol": -68.0}], "agreement": {"margin": 2.0, "all methods": {"on_each_member's_sign": {"agree": 2, "disagree": 0}, "on_each_pair's_order": {"agree": 1, "disagree": 0}}, "HSE06 against r²SCAN": {"on_each_member's_sign": {"agree": 2, "disagree": 0}, "on_each_pair's_order": {"agree": 1, "disagree": 0}, "mean_difference": -1.0, "mean_absolute_difference_as_percent_of_the_mean_size": 1.3, "mean_absolute_difference_in_changes_between_members_as_percent_of_their_mean_size": 0.0}, "PBEsol against r²SCAN": {"on_each_member's_sign": {"agree": 2, "disagree": 0}, "on_each_pair's_order": {"agree": 1, "disagree": 0}, "mean_difference": -0.5, "mean_absolute_difference_as_percent_of_the_mean_size": 0.7, "mean_absolute_difference_in_changes_between_members_as_percent_of_their_mean_size": 6.7}}}]}